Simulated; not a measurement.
{"material": "amorphous Mg₀.₆La₀.₄O₁.₂ on monolayer MoS₂", "family": "amorphous insulators on monolayer channels", "design": {"channel": "MoS2", "host": "Mg", "guest": "La", "share": 0.4, "nitrogen": 0}, "what": "one periodic stack of amorphous Mg₀.₆La₀.₄O₁.₂ and monolayer MoS₂, with two interfaces", "formula": "La22Mg33Mo12H8O70S24", "method": "A stack is periodic, with one perfect trigonal prismatic sheet of 12 formula units between the two faces of a film of the insulator. The film was melted and quenched alone by the learned potential PET-MAD, with every mass set to 25 u, and four hydrogens on each face, which extra anions balance (two H₂O in an oxide). Restraints kept it within 21 Å, the anions apart, and each hydrogen on an anion near its face. That potential, with D3's dispersion, laid the sheet on the film and set the stack's height. Then r²SCAN+rVV10 relaxed its atoms for up to about eight steps at Γ, and r²SCAN at one other k-point lined up the sheet and the film's middle by the potentials at their atoms. The insulator's edges are medians over 6 cells of the glass alone, which PET-MAD quenched and r²SCAN relaxed. They are from PBE0 with 1/ε∞ of exact exchange, in one snapshot of PET-MAD's zero-point and 300 K vibrations. The sheet is cut from the 2H crystal, as r²SCAN+rVV10 relaxes that. Its edges are the free sheet's in HSE06, each moved as spin–orbit coupling moves r²SCAN's. The code is our DFT code, but for the crystal, the spin–orbit shifts and the glass's ε∞, which are VASP's.", "check_against_measurements": {"summary": "This method failed its check, against 20 barriers for holes by photoemission on MoS₂ and WS₂ of one or more layers. A change of insulator was 1.31 eV off (root mean square), where 0.5 was allowed and predicting no change gives 1.28. The values were 1.0 eV off, and the worst, one each of TiO₂ and ZnO, 2.5 eV. Three changes of channel on silica were 0.95 eV off, against 0.57. Six conduction edges by internal photoemission were from 0.4 eV too low to 1.4 eV too high. These figures are from before hydrogen was tethered to the anions in the melt. The channel's gap, which the barrier for electrons subtracts, is unchecked, as are the density, the permittivity and the bonds.", "properties": {}}, "caveats": ["The barriers rest on the dipoles of the film's faces, which the potential and the assumed amount of hydrogen set, and the standard errors leave that out. The potential feels no long-range field, and nothing keeps a film unpolarised. So a stack's barriers are for the film's middle, between faces whose own can differ by 2 eV. An insulator that is grown on a sheet may meet it quite differently, and its screening of the sheet's gap isn't included.", "A stack has a gap if r²SCAN gives it over 0.3 eV at its one k-point. The others are averaged in, and the mean is unsound if they are the majority.", "By our own rule, a cell is partly crystallised if its cations' strongest Bragg peak is over half a perfect crystal's. Glassy ones have 0.15 to 0.4 of it, and some lie between.", "The hybrid's gaps of these glasses can miss those of real films by about 2 eV either way. Silica's is 9.9 eV against a measured 8.9 (Afanas'ev and Stesmans, 2000).", "The quick quench leaves defects in some films, such as molecules of water, or silicon with under four anions."], "this_stack": {"electron_barrier_ev": 4.092, "hole_barrier_ev": -0.786, "r2scan_gap_at_one_k_point_ev": 0.122}, "mean_of_all_stacks": {"electron_barrier_ev": 3.399, "hole_barrier_ev": -0.094, "percent_with_a_gap": 87.5}, "partly_crystallised": false, "strongest_bragg_peak_of_the_cations": 0.302, "closest_pair_across_without_hydrogen": {"atoms": "S–O", "angstrom": 2.77}, "hydrogens_on_no_anion": 0, "oxygens_with_two_or_more_hydrogens": 0, "quench_ps": 15.3, "structure_from_learned_potential": {"lattice_angstrom": [[11.0, 0.0, 0.0], [-5.5, 9.526, 0.0], [0.0, 0.0, 24.794]], "sites_fractional": [["Mo", 0.1773, 0.6862, 0.0482], ["S", 0.8434, 0.3524, 0.9858], ["S", 0.8438, 0.3559, 0.1113], ["Mo", 0.3434, 0.0206, 0.0502], ["S", 0.0107, 0.6891, 0.9858], ["S", 0.0121, 0.6877, 0.1097], ["Mo", 0.1767, 0.1875, 0.0505], ["S", 0.8425, 0.8534, 0.987], ["S", 0.8427, 0.8527, 0.1133], ["Mo", 0.3427, 0.5191, 0.0494], ["S", 0.0086, 0.1849, 0.9877], ["S", 0.01, 0.1885, 0.1123], ["Mo", 0.5106, 0.8525, 0.0498], ["S", 0.1744, 0.5172, 0.9863], ["S", 0.1756, 0.5198, 0.1114], ["Mo", 0.5103, 0.3532, 0.0491], ["S", 0.1747, 0.0214, 0.9893], ["S", 0.1763, 0.0204, 0.1129], ["Mo", 0.6777, 0.6867, 0.0501], ["S", 0.3428, 0.3526, 0.9867], ["S", 0.345, 0.3543, 0.1122], ["Mo", 0.8432, 0.0183, 0.0505], ["S", 0.5122, 0.6865, 0.9879], ["S", 0.5095, 0.6856, 0.1126], ["Mo", 0.677, 0.1872, 0.0493], ["S", 0.3451, 0.8552, 0.9868], ["S", 0.3431, 0.8525, 0.112], ["Mo", 0.8429, 0.5204, 0.0481], ["S", 0.5088, 0.1864, 0.9866], ["S", 0.5109, 0.1878, 0.1125], ["Mo", 0.0081, 0.854, 0.0498], ["S", 0.6757, 0.5204, 0.9863], ["S", 0.6765, 0.5188, 0.1117], ["Mo", 0.0089, 0.3531, 0.0493], ["S", 0.6782, 0.0185, 0.9875], ["S", 0.6766, 0.0208, 0.1123], ["La", 0.2055, 0.7566, 0.3217], ["Mg", 0.7438, 0.7455, 0.7872], ["Mg", 0.3185, 0.2283, 0.5124], ["Mg", 0.0949, 0.9143, 0.8205], ["O", 0.9917, 0.6312, 0.7265], ["La", 0.6547, 0.9296, 0.7191], ["O", 0.1833, 0.6073, 0.5745], ["Mg", 0.5168, 0.454, 0.7519], ["O", 0.8127, 0.1394, 0.7828], ["O", 0.1104, 0.2348, 0.39], ["Mg", 0.2007, 0.7243, 0.7264], ["O", 0.5772, 0.1695, 0.3849], ["O", 0.393, 0.4095, 0.6881], ["La", 0.1804, 0.1035, 0.3264], ["Mg", 0.9886, 0.2794, 0.3472], ["O", 0.1674, 0.5173, 0.3504], ["O", 0.2515, 0.9973, 0.8754], ["Mg", 0.5998, 0.9549, 0.5755], ["O", 0.9071, 0.771, 0.8294], ["Mg", 0.2143, 0.9727, 0.6031], ["Mg", 0.8808, 0.722, 0.2741], ["Mg", 0.2308, 0.4733, 0.2785], ["O", 0.4662, 0.2638, 0.7892], ["O", 0.3132, 0.9886, 0.2995], ["O", 0.719, 0.3926, 0.5208], ["O", 0.9819, 0.6957, 0.3349], ["O", 0.3073, 0.6787, 0.7836], ["O", 0.8736, 0.5885, 0.2208], ["Mg", 0.7374, 0.3572, 0.3652], ["O", 0.3818, 0.4593, 0.5702], ["O", 0.5153, 0.8629, 0.3401], ["O", 0.7144, 0.6874, 0.3132], ["Mg", 0.4693, 0.5778, 0.5025], ["O", 0.5537, 0.6674, 0.7416], ["La", 0.819, 0.0498, 0.8602], ["O", 0.6521, 0.1565, 0.5807], ["Mg", 0.7801, 0.2283, 0.6438], ["Mg", 0.7017, 0.9867, 0.3807], ["Mg", 0.8019, 0.7284, 0.5731], ["Mg", 0.8164, 0.4908, 0.6885], ["O", 0.6709, 0.4722, 0.3991], ["O", 0.5107, 0.0241, 0.7618], ["La", 0.8349, 0.7347, 0.3975], ["O", 0.3903, 0.2922, 0.3512], ["O", 0.17, 0.0958, 0.7835], ["O", 0.1115, 0.1117, 0.5073], ["O", 0.802, 0.1118, 0.3218], ["O", 0.2943, 0.8822, 0.5531], ["O", 0.7749, 0.5722, 0.6231], ["La", 0.9515, 0.8133, 0.6808], ["Mg", 0.4818, 0.2724, 0.4146], ["Mg", 0.4673, 0.6645, 0.8179], ["O", 0.8422, 0.1047, 0.6667], ["La", 0.7584, 0.2073, 0.4896], ["O", 0.8202, 0.9369, 0.4235], ["O", 0.0752, 0.9535, 0.3997], ["Mg", 0.5626, 0.7341, 0.2968], ["Mg", 0.6739, 0.8481, 0.4831], ["O", 0.7774, 0.0187, 0.533], ["O", 0.3695, 0.1121, 0.4646], ["O", 0.9191, 0.4246, 0.6395], ["O", 0.2216, 0.8677, 0.6668], ["La", 0.9554, 0.5596, 0.5626], ["O", 0.9814, 0.3804, 0.5125], ["La", 0.5088, 0.6486, 0.6311], ["O", 0.9877, 0.9296, 0.2536], ["Mg", 0.1764, 0.4348, 0.5458], ["La", 0.3283, 0.0741, 0.7238], ["Mg", 0.2828, 0.3039, 0.6262], ["O", 0.9002, 0.4606, 0.8407], ["O", 0.6975, 0.6747, 0.5078], ["O", 0.9733, 0.6672, 0.4703], ["Mg", 0.104, 0.4556, 0.657], ["Mg", 0.4499, 0.78, 0.4113], ["O", 0.27, 0.5449, 0.4767], ["Mg", 0.5709, 0.4693, 0.319], ["Mg", 0.6594, 0.4971, 0.4765], ["O", 0.6614, 0.3582, 0.2933], ["O", 0.3451, 0.6625, 0.8809], ["O", 0.083, 0.2714, 0.2763], ["O", 0.4234, 0.5328, 0.3027], ["O", 0.0704, 0.237, 0.8502], ["O", 0.1202, 0.0613, 0.6657], ["O", 0.7407, 0.2031, 0.2231], ["Mg", 0.7708, 0.3882, 0.2306], ["O", 0.3411, 0.1788, 0.5894], ["O", 0.6303, 0.1134, 0.8704], ["O", 0.7592, 0.821, 0.6304], ["O", 0.2196, 0.8743, 0.7792], ["O", 0.6608, 0.2847, 0.6875], ["La", 0.6763, 0.2589, 0.7832], ["La", 0.3337, 0.4506, 0.3943], ["O", 0.1136, 0.402, 0.7389], ["Mg", 0.0153, 0.0781, 0.4375], ["La", 0.3927, 0.8939, 0.8365], ["O", 0.2884, 0.8033, 0.4303], ["O", 0.01, 0.8491, 0.5783], ["O", 0.6348, 0.8776, 0.2374], ["La", 0.294, 0.2477, 0.8499], ["O", 0.5338, 0.6707, 0.4263], ["O", 0.6467, 0.8396, 0.8299], ["O", 0.4499, 0.3925, 0.4705], ["La", 0.5599, 0.0912, 0.2921], ["La", 0.066, 0.532, 0.4339], ["O", 0.3656, 0.4586, 0.8078], ["O", 0.1109, 0.3077, 0.6124], ["O", 0.5892, 0.9636, 0.4483], ["La", 0.9614, 0.0674, 0.5872], ["Mg", 0.8995, 0.6114, 0.796], ["O", 0.5041, 0.7632, 0.5395], ["La", 0.1503, 0.9054, 0.4837], ["La", 0.5834, 0.3189, 0.598], ["La", 0.1303, 0.4645, 0.8284], ["O", 0.8627, 0.9097, 0.7417], ["Mg", 0.4476, 0.011, 0.4301], ["La", 0.8702, 0.0991, 0.2371], ["O", 0.8823, 0.3348, 0.3994], ["O", 0.2353, 0.6382, 0.2451], ["Mg", 0.3062, 0.7787, 0.6223], ["La", 0.0229, 0.1595, 0.7323], ["Mg", 0.3192, 0.7332, 0.5161], ["O", 0.2816, 0.627, 0.6742], ["O", 0.5119, 0.8687, 0.6433], ["O", 0.7209, 0.5312, 0.7582], ["Mg", 0.3256, 0.5318, 0.7315], ["H", 0.6016, 0.8449, 0.2015], ["H", 0.043, 0.9414, 0.2218], ["H", 0.2549, 0.668, 0.2083], ["H", 0.9258, 0.6249, 0.188], ["H", 0.619, 0.1464, 0.905], ["H", 0.8755, 0.4644, 0.8777], ["H", 0.3699, 0.6574, 0.9176], ["H", 0.2367, 0.9838, 0.9137]]}, "structure_after_r2scan": {"lattice_angstrom": [[11.0, 0.0, 0.0], [-5.5, 9.526, 0.0], [0.0, 0.0, 24.794]], "sites_fractional": [["Mo", 0.1643, 0.7245, 0.0517], ["S", 0.8302, 0.3901, 0.9892], ["S", 0.8286, 0.3911, 0.115], ["Mo", 0.3312, 0.0577, 0.0529], ["S", 0.9981, 0.7261, 0.9885], ["S", 0.9992, 0.7261, 0.1139], ["Mo", 0.1644, 0.2257, 0.0536], ["S", 0.8304, 0.8916, 0.9903], ["S", 0.8321, 0.8899, 0.1167], ["Mo", 0.3297, 0.5566, 0.0528], ["S", 0.9957, 0.2232, 0.991], ["S", 0.9979, 0.2265, 0.1168], ["Mo", 0.4984, 0.8911, 0.0531], ["S", 0.1615, 0.5551, 0.9897], ["S", 0.1628, 0.5582, 0.1152], ["Mo", 0.498, 0.3915, 0.0529], ["S", 0.1645, 0.0612, 0.9908], ["S", 0.1648, 0.0581, 0.1161], ["Mo", 0.6649, 0.7236, 0.0536], ["S", 0.3304, 0.3907, 0.9897], ["S", 0.3319, 0.3921, 0.1164], ["Mo", 0.8303, 0.0573, 0.0545], ["S", 0.5, 0.7247, 0.9914], ["S", 0.4964, 0.7229, 0.1161], ["Mo", 0.664, 0.2234, 0.0527], ["S", 0.3332, 0.8915, 0.9896], ["S", 0.3301, 0.89, 0.1157], ["Mo", 0.8313, 0.5586, 0.0517], ["S", 0.497, 0.2242, 0.9896], ["S", 0.4978, 0.2242, 0.1159], ["Mo", 0.9984, 0.8925, 0.0524], ["S", 0.6637, 0.5583, 0.9895], ["S", 0.6657, 0.5568, 0.116], ["Mo", 0.9958, 0.3907, 0.0531], ["S", 0.6662, 0.0564, 0.9908], ["S", 0.6628, 0.0582, 0.1169], ["La", 0.2136, 0.7495, 0.323], ["Mg", 0.7415, 0.7501, 0.7931], ["Mg", 0.326, 0.2195, 0.5108], ["Mg", 0.0795, 0.9017, 0.8199], ["O", 0.9886, 0.6243, 0.7257], ["La", 0.6485, 0.9187, 0.7194], ["O", 0.194, 0.5906, 0.5785], ["Mg", 0.5166, 0.4441, 0.7538], ["O", 0.8137, 0.1361, 0.7819], ["O", 0.1187, 0.2241, 0.3868], ["Mg", 0.1982, 0.7167, 0.727], ["O", 0.5811, 0.155, 0.3791], ["O", 0.3924, 0.3996, 0.6895], ["La", 0.1902, 0.0969, 0.3242], ["Mg", 0.001, 0.2763, 0.345], ["O", 0.1696, 0.5012, 0.3476], ["O", 0.2281, 0.9786, 0.8792], ["Mg", 0.6205, 0.9411, 0.577], ["O", 0.8948, 0.7493, 0.8321], ["Mg", 0.215, 0.9567, 0.6021], ["Mg", 0.8911, 0.7139, 0.2714], ["Mg", 0.2388, 0.4661, 0.2765], ["O", 0.455, 0.25, 0.7908], ["O", 0.3209, 0.979, 0.293], ["O", 0.7269, 0.3813, 0.5195], ["O", 0.9879, 0.682, 0.3315], ["O", 0.3071, 0.674, 0.7843], ["O", 0.8917, 0.5836, 0.2161], ["Mg", 0.7446, 0.3437, 0.3624], ["O", 0.387, 0.4443, 0.5683], ["O", 0.5229, 0.8586, 0.3381], ["O", 0.7228, 0.6778, 0.3089], ["Mg", 0.4785, 0.5677, 0.5006], ["O", 0.5566, 0.654, 0.7482], ["La", 0.8141, 0.0552, 0.8603], ["O", 0.661, 0.1411, 0.5787], ["Mg", 0.7867, 0.2168, 0.6419], ["Mg", 0.7102, 0.9886, 0.379], ["Mg", 0.8022, 0.7143, 0.5704], ["Mg", 0.8183, 0.4753, 0.6868], ["O", 0.6781, 0.4591, 0.396], ["O", 0.5023, 0.0107, 0.7614], ["La", 0.8392, 0.7243, 0.3953], ["O", 0.3995, 0.2847, 0.348], ["O", 0.1575, 0.0877, 0.7853], ["O", 0.119, 0.1011, 0.5044], ["O", 0.8104, 0.1096, 0.3177], ["O", 0.2864, 0.8584, 0.552], ["O", 0.7783, 0.5582, 0.6206], ["La", 0.9446, 0.8, 0.6802], ["Mg", 0.4892, 0.2621, 0.4117], ["Mg", 0.4622, 0.6568, 0.8214], ["O", 0.836, 0.0831, 0.6641], ["La", 0.7676, 0.1957, 0.4895], ["O", 0.8262, 0.9297, 0.4186], ["O", 0.0824, 0.9425, 0.3962], ["Mg", 0.5727, 0.7283, 0.2967], ["Mg", 0.6815, 0.8382, 0.4797], ["O", 0.7897, 0.0057, 0.5301], ["O", 0.3794, 0.1033, 0.4629], ["O", 0.9248, 0.4133, 0.6386], ["O", 0.2256, 0.858, 0.6668], ["La", 0.9626, 0.5514, 0.5621], ["O", 0.9913, 0.3708, 0.5119], ["La", 0.5078, 0.6329, 0.6307], ["O", 0.9954, 0.9195, 0.2487], ["Mg", 0.1826, 0.4206, 0.5449], ["La", 0.3196, 0.0649, 0.7235], ["Mg", 0.2895, 0.2936, 0.6258], ["O", 0.8949, 0.4476, 0.8409], ["O", 0.7084, 0.6653, 0.5025], ["O", 0.9794, 0.655, 0.4683], ["Mg", 0.1134, 0.4513, 0.6544], ["Mg", 0.457, 0.7714, 0.4095], ["O", 0.279, 0.5392, 0.4759], ["Mg", 0.579, 0.4594, 0.3159], ["Mg", 0.6687, 0.4845, 0.474], ["O", 0.6707, 0.3468, 0.2892], ["O", 0.335, 0.6567, 0.8837], ["O", 0.0949, 0.2618, 0.2725], ["O", 0.4319, 0.527, 0.2992], ["O", 0.0653, 0.2347, 0.8617], ["O", 0.1188, 0.0468, 0.666], ["O", 0.7659, 0.2049, 0.2125], ["Mg", 0.7924, 0.3843, 0.2305], ["O", 0.3419, 0.1638, 0.589], ["O", 0.6192, 0.1104, 0.8709], ["O", 0.754, 0.802, 0.628], ["O", 0.2085, 0.8652, 0.7795], ["O", 0.6613, 0.2663, 0.6845], ["La", 0.6686, 0.251, 0.7807], ["La", 0.3425, 0.4427, 0.3923], ["O", 0.1138, 0.3943, 0.7393], ["Mg", 0.0219, 0.0676, 0.4345], ["La", 0.3836, 0.8876, 0.8358], ["O", 0.2926, 0.7958, 0.4236], ["O", 0.0109, 0.8376, 0.5771], ["O", 0.6369, 0.8738, 0.2363], ["La", 0.2845, 0.2349, 0.851], ["O", 0.5412, 0.6615, 0.4229], ["O", 0.641, 0.8359, 0.835], ["O", 0.4576, 0.3831, 0.4678], ["La", 0.5634, 0.0782, 0.2885], ["La", 0.0708, 0.5198, 0.4328], ["O", 0.3555, 0.4489, 0.8112], ["O", 0.1156, 0.2944, 0.6136], ["O", 0.5941, 0.9527, 0.4467], ["La", 0.973, 0.0555, 0.5841], ["Mg", 0.8907, 0.5954, 0.7947], ["O", 0.5151, 0.7508, 0.5389], ["La", 0.1567, 0.894, 0.481], ["La", 0.5879, 0.301, 0.596], ["La", 0.1251, 0.4546, 0.8274], ["O", 0.8603, 0.8998, 0.7434], ["Mg", 0.454, 0.0012, 0.4269], ["La", 0.8844, 0.0894, 0.2367], ["O", 0.887, 0.3186, 0.3983], ["O", 0.2322, 0.6254, 0.2415], ["Mg", 0.3121, 0.7703, 0.6239], ["La", 0.0195, 0.1511, 0.7271], ["Mg", 0.328, 0.7183, 0.5188], ["O", 0.2881, 0.6208, 0.6767], ["O", 0.5155, 0.8567, 0.6421], ["O", 0.7145, 0.492, 0.7565], ["Mg", 0.3259, 0.5216, 0.7338], ["H", 0.6036, 0.8358, 0.2009], ["H", 0.0627, 0.934, 0.2208], ["H", 0.2964, 0.6784, 0.213], ["H", 0.9847, 0.6206, 0.2016], ["H", 0.6088, 0.1545, 0.9027], ["H", 0.8673, 0.453, 0.8774], ["H", 0.3632, 0.651, 0.9199], ["H", 0.2021, 0.9521, 0.916]]}, "definitions": "The barrier for holes is the channel's valence edge less the insulator's, and that for electrons is the insulator's conduction edge less the channel's. By our own rule, the glass's valence edge passes over one filled level for every 20 anions, which in oxides usually puts it 0.2 to 0.7 eV under the highest, and with nitrogen can put it further. Its conduction edge passes over up to as many empty levels that are spread over fewer than ten atoms.", "run_times": ["r²SCAN and HSE06 on the channel in our DFT code, 2 runs (3 to 12 atoms): 8 to 30 s each on 16 vCPUs (AMD EPYC, Intel Xeon).", "melt, quench and vibrations of the glass with PET-MAD, 6 runs (110 atoms): 2,169 to 2,348 s each on 4 vCPUs (AMD EPYC).", "r²SCAN relaxation of the glass in our DFT code, 6 runs (110 atoms): 108 to 551 s each on 16 vCPUs (AMD EPYC).", "levels of the glass in our DFT code, once with HSE06 and twice with dielectric-dependent PBE0, 6 runs (110 atoms): 311 to 497 s each on 16 vCPUs (AMD EPYC).", "melt and quench of the film with PET-MAD, 16 runs (133 atoms): 768 to 2,721 s each on 4 vCPUs (AMD EPYC, Intel Xeon).", "relaxation of the sheet on the film with PET-MAD and D3, 16 runs (169 atoms): 259 to 857 s each on 4 vCPUs (AMD EPYC, Intel Xeon).", "r²SCAN+rVV10 relaxation of the stack in our DFT code, 16 runs (169 atoms): 80 to 221 s each on 16 vCPUs (AMD EPYC, Intel Xeon)."]}